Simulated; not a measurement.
{"property": "XPS core-level shifts at a defect", "host": "diamond", "formula": "C", "space_group": "Fd-3m", "defect": "Pt on a site of C", "symbol": "Pt_C(0)", "charge": 0, "series": ["Core-level shifts of the host's atoms around a guest on a site of C in diamond"], "method": "Every value is calculated by DFT, and not measured, in the plane-wave PAW program VASP 6.6.1. The cell has 216 sites, on a lattice from r²SCAN in our DFT code, with one mean-value k-point, a cutoff of 410 eV and the PAW files C and Pt. The start is the lowest state of this charge in an earlier search of many sites, shapes and spins, in r²SCAN and HSE06. Its relaxation is in the meta-GGA r²SCAN, as a closed shell. That state's bonds, charges and core levels are used to choose at most three atoms, within 5.5 Å of the defect. On that structure, r²SCAN, the screened hybrid HSE06 and the GGA PBEsol give each one's binding energy as the difference of two total energies (ΔSCF), without and with a whole core hole. Its electron leaves the cell, the valence electrons relax, and the atoms and the other core electrons are held. The hole has no spin, and there is no spin–orbit coupling. Such an energy holds a constant of the PAW file, so only its shift is given, from a reference in the same supercell. Our own code aligns each cell with the perfect one by its far atoms' core levels, and takes out the potential of a charged defect's images, as Kumagai and Oba's point charges (Phys. Rev. B 89, 195205) in the crystal's calculated static permittivity. The warm-ups start from neutral atoms' density, which in a charged cell draws a harmless warning from VASP's mixer (BRMIX).", "definitions": "A positive shift is to a higher binding energy. It's that between two peaks of one sample, with one Fermi level, in the limit of few defects. A defect that moves the Fermi level also moves all the peaks together, which isn't counted. A charged defect's own potential is counted, with no screening by free carriers or by a nearby defect of the other sign. The initial-state part is from the Kohn–Sham core level in the ground state, and the screening part is the rest, which is negative where the electrons screen the hole better than at the reference. The final state is the one that an SCF with a closed shell reached, and there are no satellites, widths or intensities. Few atoms lie beside a dilute defect, so a shift doesn't show that its peak could be seen. A small v is a vacancy.", "lab_check": "This method missed its lab check, whose mark was a mean miss of 25%. On 36 shifts of a host's atom with one or two known bonds changed, r²SCAN's mean miss was 0.63 eV, or 56% of the measured shifts' mean size (59% in HSE06 and 52% in PBEsol). Of the 34 that were measured at 0.3 eV or more, it gave 33 the right sign and 1 almost no shift, but it gave the smaller shift of Si–H in silicon the wrong sign. All are lines of O, C, Si, Ge or As, so no metal's line was checked, and none was measured at a lone defect in a bulk crystal. They are of the same bond at a surface, at an interface or in a film, where its strain, screening and charge differ. Our shift was too large in 13 of the 14 where our defect was charged (mostly O–H), and too small in 15 of the 22 where it was neutral. On 6 shifts between two forms of a guest, mostly in heavily doped or implanted samples, r²SCAN's mean miss was 2.55 eV (89%), with every sign right. Most of that miss is from two shifts in SiO₂ between forms of opposite charge, which it made about 2.5 times too large.", "known_error": "In our tests in r²SCAN, a cell about twice as large moved 35 shifts at 16 charged defects by a mean 0.02 eV (1.5% of their mean size) and at most 0.08, and 12 shifts at 6 neutral ones by a mean 0.04 eV (6%) and at most 0.15, at a deep defect in silicon. A cutoff of 600 eV with harder PAW files for the light elements moved 20 shifts by a mean 0.01 eV (0.7%). Like atoms' core levels in the perfect cells differ by up to 0.04 eV, and mostly by under 0.01, so a shift of under 0.1 eV means little. Searching 47 defects again, with three times the random moves, found a state that was over 0.1 eV lower at 5 of their 154 stable charges (3%), all in oxides.", "notes": ["In the search for starts, another spin was too close to this closed shell to tell which is lower.", "Pt's own line isn't given, as this defect is the reference for Pt's other forms in this crystal.", "With one k-point, atoms that should be alike beside a deep defect in silicon can differ in their places and shifts, and the most shifted of them is the one given. This host has shown the same error."], "lines": [{"line": "C 1s", "atom": "C2", "which": "the C whose bonds the defect changes most, or one of several such, which is on or near a site of its own, 1.8 Å from the nearest part of the defect", "neighbours_in_r²SCAN": "3 C at 1.43 to 1.53 Å and 1 Pt at 1.84 Å", "against": "the line of C in the perfect crystal", "shift_eV": {"r²SCAN": -2.02, "HSE06": -2.07, "PBEsol": -1.91}, "agreement_between_methods": "The three methods agree on the sign. They span 0.16 eV, or 8% of their mean size.", "parts_in_r²SCAN_eV": {"initial_state": -1.47, "screening": -0.55}, "alignment_and_images_included_in_r²SCAN_eV": 0.13, "reference_sites_in_r²SCAN": [{"neighbours": "4 C at 1.54 Å"}]}, {"line": "C 1s", "atom": "C17", "which": "of the C at and around the defect, the one with the largest positive initial-state shift, which is on or near a site of its own, 2.7 Å from the nearest part of the defect", "neighbours_in_r²SCAN": "4 C at 1.53 to 1.59 Å", "against": "the line of C in the perfect crystal", "shift_eV": {"r²SCAN": 0.22, "HSE06": 0.26, "PBEsol": 0.22}, "agreement_between_methods": "The three methods agree on the sign. They span 0.04 eV, or 17% of their mean size.", "parts_in_r²SCAN_eV": {"initial_state": 0.37, "screening": -0.15}, "alignment_and_images_included_in_r²SCAN_eV": 0.13, "reference_sites_in_r²SCAN": [{"neighbours": "4 C at 1.54 Å"}]}], "structure_in_r²SCAN": {"shape": "One Pt lies on a 4-fold site of C, with 8 C at 1.84 to 2.44 Å.", "largest_force_eV_per_Å": 0.02, "triplet_above_the_closed_shell_at_this_structure_and_k_point_eV": 0.64, "nearest_and_most_shifted_atoms": {"columns": "atom, x, y and z (Å from the defect's middle), and initial-state shift (eV; C 1s) from its own site in the perfect crystal, or for one of the defect's own atoms from its reference", "rows": ["Pt1 0.000 0.000 0.000 –", "C2 -1.169 0.815 -1.169 -1.47", "C3 1.170 0.813 1.169 -1.46", "C4 1.005 -1.227 -1.002 +0.02", "C5 -1.003 -1.229 1.004 +0.02", "C6 -0.043 1.595 -1.850 +0.12", "C7 0.045 1.595 1.852 +0.12", "C8 -1.851 1.596 -0.044 +0.11", "C9 1.852 1.595 0.044 +0.12", "C10 -1.811 -0.227 1.812 +0.17", "C11 1.812 -0.227 -1.811 +0.16", "C12 -1.886 -0.201 -1.886 -0.34", "C13 1.888 -0.201 1.887 -0.34", "C14 0.005 -2.017 -1.809 +0.01", "C15 -1.809 -2.017 0.004 +0.02", "C16 -0.003 -2.017 1.810 +0.02", "C17 -0.879 2.447 0.880 +0.37", "C18 0.881 2.448 -0.879 +0.36", "C19 -2.748 0.670 -2.749 -0.37", "C20 2.750 0.670 2.749 -0.37"]}, "primitive_cell_Å": ["0.0000 1.7799 -1.7799", "-1.7799 -1.7799 0.0000", "0.0000 1.7799 1.7799"], "supercell_matrix": [[-3, 0, 3], [-3, 0, -3], [-3, -6, -3]], "nearest_image_Å": 10.7}, "run_times": ["r²SCAN relaxation in VASP, with core levels and a triplet's single point (216 atoms): 420 s on 16 vCPUs (AMD EPYC).", "r²SCAN relaxation of the perfect cell in VASP, with core levels and Bader charges (216 atoms): 156 s on 16 vCPUs (AMD EPYC).", "r²SCAN single point in VASP, and its Bader charges in critic2 (216 atoms): 141 s on 16 vCPUs (AMD EPYC).", "r²SCAN single points without a core hole and with each, in VASP, from a semilocal warm-up, 2 runs (216 atoms): 201 to 319 s each on 16 vCPUs (AMD EPYC).", "HSE06 single point without a core hole, in VASP, from a semilocal warm-up, 2 runs (216 atoms): 303 to 385 s each on 16 vCPUs (AMD EPYC).", "HSE06 single point with a core hole, in VASP, from a semilocal warm-up, 3 runs (216 atoms): 316 to 434 s each on 16 vCPUs (AMD EPYC).", "PBEsol single points without a core hole and with each, in VASP, from a semilocal warm-up, 2 runs (216 atoms): 156 to 198 s each on 16 vCPUs (AMD EPYC).", "PBEsol single point without a core hole, in VASP, from a semilocal warm-up (216 atoms): 80 s on 16 vCPUs (AMD EPYC)."]}